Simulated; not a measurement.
{"formula": "NbCoZn", "space_group": "P-62m", "property": "relaxed structure and formation energy", "method": {"name": "r²SCAN", "program": "dft", "known_error": "On magnetic metals in our tests, it missed measured formation enthalpies by 0.08 eV per atom and volumes by 2% on average. Its competing phases and elements may have used any of our builds. Put on one zero, their energies agreed within 0.13 meV per atom in nine of ten, but about one magnetic run in fifty ended in another state."}, "notes": ["A learned potential took the relaxation's first steps, and DFT finished it. No distortion of lower symmetry was looked for, except any that an order of spins or orbitals brings, so the crystal may be unstable against one.", "The hull is built from a list of measured and predicted phases of these elements, in the same method. Most of those were relaxed by a learned potential and then loosely by DFT, which in a few left the potential's cell as it was.", "In our tests the cohesive energies of 22 transition metals missed by 0.4 eV per atom on average, and a compound carries its elements' errors in proportion.", "The states at the Fermi level are averaged over about 0.1 eV.", "A label such as Co1 counts that element's sites, in the structure's order.", "The formation energy is relative to bcc Nb, ferromagnetic fcc Co (lower in r²SCAN than its usual form) and hcp Zn.", "Our list of phases has no other structure of this formula, so none was compared.", "r²SCAN puts the magnetic metals Cr, Fe and Co too low in energy beside many of their compounds, so one that has been made can seem unstable, most of all where that element is among its competing phases. In our tests, the formation energies of CoSb, Co₂P, Zr₂Co, HfCo₂, FeGe, FeSi and Cr₃Si lay about 0.1 to 0.2 eV per atom above measured ones, but those of Pt's alloys with Cr or Fe (CrPt₃, FePt, FePt₃ and Fe₃Pt) lay about as far below.", "r²SCAN can give a metal moments that are too large, or that the real one lacks, and can choose the wrong order."], "caution": "Some of these results are doubtful; see the notes after them.", "structure": {"cell": {"a": 6.891, "c": 3.041}, "sites": [["Nb", "3f", 0.3865, 0, 0], ["Co", "1a", 0, 0, 0], ["Co", "2d", "1/3", "2/3", 0.5], ["Zn", "3g", 0.7241, 0, 0.5]], "relaxed_in": "r²SCAN", "before_relaxation": {"source": "a calculated one from the Alexandria database", "space_group": "P-62m", "cell": {"a": 7.073, "c": 2.924}, "sites": [["Nb", "3f", 0.3806, 0, 0], ["Co", "1a", 0, 0, 0], ["Co", "2d", "1/3", "2/3", 0.5], ["Zn", "3g", 0.7167, 0, 0.5]]}}, "values": {"formation_energy_eV_per_atom": -0.08, "energy_above_hull_meV_per_atom": 106, "cohesive_energy_eV_per_atom": 4.29, "band_gap_eV": 0.0, "states_at_fermi_level_per_eV_per_atom": 0.42, "unenhanced_sommerfeld_coefficient_mJ_per_K2_per_mol_of_atoms": 1.0, "density_g_per_cm3": 8.65, "volume_Å3_per_atom": 13.9, "magnetic_order": "ferrimagnetic", "kind_of_order_is_decided_in_this_method": false, "net_moment_μB_per_formula_unit": 0.1, "dimensions_of_bonding": 3, "is_polar": false, "nearest_neighbours_Å": {"Co–Zn": 2.43, "Nb–Co": 2.62}, "neighbours": {"Nb": "5 Co (4 at 2.62 and 1 at 2.66 Å), 6 Zn (2 at 2.78 and 4 at 2.82 Å) and 2 Nb at 3.04 Å", "Co1": "6 Zn at 2.43 Å and 3 Nb at 2.66 Å", "Co2": "3 Zn at 2.52 Å, 6 Nb at 2.62 Å and 2 Co at 3.04 Å", "Zn": "4 Co (2 at 2.43 and 2 at 2.52 Å), 6 Nb (2 at 2.78 and 4 at 2.82 Å) and 2 Zn at 3.04 Å"}, "lowest_mixture_of_other_formulas": [{"formula": "NbCo2Zn", "space_group": "Fm-3m", "share_of_atoms": 0.615, "formation_energy_eV_per_atom": -0.182, "structure_is_from": "the Materials Project"}, {"formula": "Nb6Zn7", "space_group": "R-3m", "share_of_atoms": 0.333, "formation_energy_eV_per_atom": -0.204, "structure_is_from": "the Materials Project"}, {"formula": "NbCo", "space_group": "Pm-3m", "share_of_atoms": 0.051, "formation_energy_eV_per_atom": -0.127, "structure_is_from": "the Materials Project"}], "energy_above_that_mixture_meV_per_atom": 106}, "notes_on_the_results": {"notes": ["The magnetic order is undecided, since most of the net moment is that of Co spins, alone or in chains or layers, on which the other spins' couplings largely cancel, and no order was obtained that differs only in that these alternate."]}, "run_times": {"relaxation_and_ground_state": ["The learned potential PET-OMat, first guess at the structure, which DFT may not use (9 atoms): 11 s on 4 vCPUs (AMD EPYC).", "r²SCAN single point (9 atoms, 128 k-points, spin-polarised): 3.0 min on 4 vCPUs (AMD EPYC).", "r²SCAN relaxation, 3 runs (spin-polarised): from 17 s (9 atoms, 351 k-points, 5 steps) to 25 s (18 atoms, 144 k-points, 5 steps) on 16 vCPUs (AMD EPYC), summing to 66 s.", "r²SCAN single point, 8 runs (9 atoms): from 12 s (468 k-points, light settings) to 51 s (816 k-points, spin-polarised) on 4 vCPUs (AMD EPYC), summing to 3.7 min.", "r²SCAN single point, 7 runs (spin-polarised): from 18 s (9 atoms, 816 k-points) to 1.7 min (18 atoms, 234 k-points, light settings) on 16 vCPUs (AMD EPYC), summing to 5.2 min.", "r²SCAN single point with band energies (9 atoms, 816 k-points, bands at 228 k-points, spin-polarised): 25 s on 16 vCPUs (AMD EPYC).", "Together these used 2.2 vCPU-hours."]}}